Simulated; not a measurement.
{"material": "amorphous Ga₂O₃ on 4H-SiC", "family": "amorphous insulators on GaN and silicon carbide", "design": {"channel": "4H-SiC", "host": "Ga", "guest": null, "share": 0.1, "nitrogen": 0}, "what": "one cell of amorphous Ga₂O₃", "formula": "Ga50O75", "method": "Quenched from the melt with the learned potential PET-MAD, which also gave the vibrations, and relaxed with its cell in r²SCAN (our DFT code). The gap with vibrations is from one snapshot, so its difference from the gap at rest is noisy. A gap is at Γ. It passes over one filled level for every 20 anions, and up to as many empty ones that are spread over fewer than ten atoms. The optical permittivity is from r²SCAN in VASP.", "check_against_measurements": {"summary": "Barriers for holes were compared with 18 photoemission values from three groups, mostly of simple oxides on GaN. A change of insulator within one group's values was 0.63 eV off, against 1.03 eV for predicting no change, but among the metal oxides alone it was hardly better than predicting no change. Barriers for electrons failed the same check (1.6 eV off, no better than no change), and oxynitrides, the interface's own dipole and the other properties are unchecked.", "properties": {"barrier for holes": {"bar": "missed, with an error in a change of 0.63 eV, where 0.5 was allowed and predicting no change gives 1.03", "least_change_taken_as_resolved": "0.65 eV"}}, "failed": {"barrier for electrons": "an error in a change of 1.63 eV, against a bar of 0.50 and 1.60 for predicting no change"}}, "known_limit": "Against 12 measured cases on GaN and SiC, ten of this method's conduction edges were within about 0.8 eV, as often high as low. MgO's was about 3 eV too low, and that of an oxide of Al and Ti 1.5 eV too high. So a change in the barrier for electrons between insulators was no better than predicting none.", "caveats": ["By our own rule, a cell is partly crystallised if its cations' strongest Bragg peak is over half a perfect crystal's. Glassy ones have 0.15 to 0.4 of it, and some lie between.", "The hybrid's gaps of these glasses can miss those of real films by about 2 eV either way. Silica's is 9.9 eV against a measured 8.9 (Afanas'ev and Stesmans, 2000), and MgO's barriers on GaN are 2.3 eV for holes and 0.1 for electrons, against a measured 1.2 and 2.8 (Supardan and colleagues, 2019)."], "quench_ps": 14.7, "partly_crystallised": false, "density_g_cm3": 5.196, "optical_permittivity_zz": 3.508, "gap_ev": {"r2scan": 2.577, "hse06": 3.723, "dielectric_dependent_pbe0": 4.808, "dielectric_dependent_pbe0_with_vibrations": 4.583}, "cations": {"Ga": {"anions_around": 4.5, "median_bond_angstrom": 1.891}}, "largest_force_left_ev_angstrom": 0.022, "structure_from_learned_potential": {"lattice_angstrom": [[11.461, 0.0, 0.0], [0.0, 11.461, 0.0], [0.0, 0.0, 11.461]], "sites_fractional": [["O", 0.5839, 0.9266, 0.0154], ["O", 0.3805, 0.9953, 0.6995], ["Ga", 0.658, 0.4168, 0.6512], ["O", 0.3812, 0.7126, 0.6354], ["Ga", 0.5702, 0.6129, 0.8252], ["O", 0.8263, 0.4568, 0.3809], ["O", 0.0319, 0.8226, 0.8803], ["Ga", 0.9322, 0.9272, 0.7881], ["Ga", 0.7433, 0.1357, 0.7603], ["O", 0.2197, 0.7612, 0.2853], ["O", 0.1705, 0.6026, 0.9087], ["O", 0.5568, 0.7948, 0.7819], ["Ga", 0.4177, 0.4662, 0.3769], ["Ga", 0.307, 0.6843, 0.9336], ["O", 0.718, 0.255, 0.2992], ["Ga", 0.4083, 0.8356, 0.7363], ["O", 0.347, 0.9232, 0.2084], ["Ga", 0.3164, 0.2984, 0.6216], ["O", 0.1599, 0.7147, 0.524], ["Ga", 0.2176, 0.4668, 0.8297], ["O", 0.3864, 0.6345, 0.3959], ["O", 0.6843, 0.9038, 0.5402], ["O", 0.9595, 0.6764, 0.2664], ["Ga", 0.08, 0.0664, 0.0295], ["O", 0.577, 0.4442, 0.8868], ["O", 0.9403, 0.6291, 0.5036], ["Ga", 0.2139, 0.8514, 0.1387], ["O", 0.4617, 0.218, 0.6292], ["O", 0.8715, 0.2336, 0.501], ["O", 0.0428, 0.8767, 0.1607], ["O", 0.0788, 0.3026, 0.3384], ["Ga", 0.1702, 0.4385, 0.2812], ["Ga", 0.3839, 0.5467, 0.6611], ["O", 0.3137, 0.3995, 0.9645], ["O", 0.8159, 0.4537, 0.6437], ["O", 0.8571, 0.0455, 0.6891], ["Ga", 0.1412, 0.1809, 0.4183], ["Ga", 0.4458, 0.3525, 0.8845], ["O", 0.4983, 0.7273, 0.1861], ["O", 0.6783, 0.2855, 0.7417], ["Ga", 0.5288, 0.228, 0.4848], ["O", 0.7374, 0.1634, 0.915], ["Ga", 0.5026, 0.9179, 0.1588], ["Ga", 0.6201, 0.6389, 0.2352], ["O", 0.1623, 0.0531, 0.3198], ["O", 0.6401, 0.1119, 0.4706], ["Ga", 0.2388, 0.0592, 0.6235], ["O", 0.931, 0.6475, 0.0131], ["Ga", 0.0169, 0.9806, 0.2917], ["O", 0.0788, 0.3907, 0.8407], ["Ga", 0.6038, 0.1211, 0.0137], ["O", 0.0074, 0.1122, 0.1637], ["Ga", 0.0894, 0.7122, 0.3662], ["Ga", 0.9334, 0.4256, 0.765], ["O", 0.6208, 0.033, 0.7367], ["O", 0.8204, 0.4394, 0.9017], ["O", 0.4953, 0.8248, 0.4635], ["O", 0.4369, 0.0665, 0.3755], ["O", 0.954, 0.596, 0.7581], ["O", 0.5663, 0.503, 0.3098], ["O", 0.796, 0.8397, 0.1067], ["Ga", 0.8524, 0.6146, 0.366], ["Ga", 0.879, 0.6841, 0.6414], ["O", 0.7089, 0.6896, 0.3698], ["O", 0.1511, 0.9405, 0.6936], ["O", 0.274, 0.1856, 0.5067], ["Ga", 0.0264, 0.6634, 0.8831], ["Ga", 0.1141, 0.5517, 0.5543], ["O", 0.1178, 0.3943, 0.1359], ["O", 0.9526, 0.8293, 0.6543], ["O", 0.4976, 0.0913, 0.1343], ["Ga", 0.0909, 0.2255, 0.8267], ["Ga", 0.8979, 0.3981, 0.5128], ["O", 0.4705, 0.2982, 0.3517], ["Ga", 0.9519, 0.1555, 0.6189], ["Ga", 0.4825, 0.1105, 0.7485], ["Ga", 0.6979, 0.8261, 0.9647], ["O", 0.199, 0.9593, 0.0136], ["O", 0.7458, 0.577, 0.1603], ["O", 0.2682, 0.9132, 0.4959], ["O", 0.4827, 0.1905, 0.8892], ["Ga", 0.3486, 0.6621, 0.2355], ["O", 0.121, 0.5449, 0.387], ["O", 0.2159, 0.1953, 0.7232], ["Ga", 0.1653, 0.9139, 0.857], ["Ga", 0.7567, 0.9637, 0.2064], ["O", 0.5552, 0.5398, 0.6744], ["Ga", 0.7583, 0.2467, 0.1425], ["Ga", 0.6971, 0.3305, 0.9064], ["O", 0.287, 0.7149, 0.0859], ["O", 0.0704, 0.0917, 0.5374], ["O", 0.3558, 0.3935, 0.7516], ["Ga", 0.4291, 0.1814, 0.2459], ["O", 0.6827, 0.6646, 0.934], ["O", 0.63, 0.3575, 0.5052], ["O", 0.3006, 0.8244, 0.8546], ["O", 0.2168, 0.5426, 0.6799], ["O", 0.7392, 0.09, 0.118], ["O", 0.7214, 0.7093, 0.6396], ["O", 0.1433, 0.2076, 0.9808], ["O", 0.0289, 0.8646, 0.4093], ["Ga", 0.569, 0.9687, 0.4306], ["Ga", 0.0868, 0.8611, 0.5628], ["Ga", 0.6772, 0.8776, 0.7035], ["O", 0.8829, 0.336, 0.1291], ["Ga", 0.7803, 0.1464, 0.4018], ["O", 0.8557, 0.0217, 0.3265], ["O", 0.9445, 0.2507, 0.7483], ["O", 0.0339, 0.0452, 0.8689], ["O", 0.7822, 0.8768, 0.8342], ["O", 0.2892, 0.233, 0.1968], ["O", 0.6309, 0.2916, 0.0562], ["O", 0.6193, 0.9248, 0.2781], ["Ga", 0.0145, 0.2756, 0.1832], ["Ga", 0.6758, 0.3986, 0.3556], ["O", 0.3205, 0.4897, 0.2436], ["O", 0.0373, 0.4119, 0.5856], ["Ga", 0.3022, 0.9785, 0.3539], ["Ga", 0.7912, 0.5592, 0.0087], ["Ga", 0.2393, 0.3073, 0.0683], ["Ga", 0.6413, 0.7525, 0.5017], ["Ga", 0.3377, 0.7579, 0.4886], ["Ga", 0.9336, 0.7575, 0.1306], ["O", 0.4098, 0.604, 0.8465], ["O", 0.3638, 0.4333, 0.5288]]}, "structure_after_r2scan": {"lattice_angstrom": [[11.534, 0.317, -0.009], [0.317, 11.209, -0.036], [-0.009, -0.036, 11.594]], "sites_fractional": [["O", 0.5827, 0.9306, 0.0175], ["O", 0.3786, 0.9915, 0.6983], ["Ga", 0.67, 0.4205, 0.6493], ["O", 0.3794, 0.7121, 0.6351], ["Ga", 0.5694, 0.6108, 0.8312], ["O", 0.8349, 0.4555, 0.3838], ["O", 0.0272, 0.8242, 0.8797], ["Ga", 0.9253, 0.9225, 0.7866], ["Ga", 0.7319, 0.1293, 0.7607], ["O", 0.2237, 0.7691, 0.2832], ["O", 0.1697, 0.6047, 0.9067], ["O", 0.5552, 0.7895, 0.7845], ["Ga", 0.4216, 0.4713, 0.3778], ["Ga", 0.3033, 0.6821, 0.9339], ["O", 0.7255, 0.2583, 0.2989], ["Ga", 0.4048, 0.8311, 0.7405], ["O", 0.3423, 0.9315, 0.2021], ["Ga", 0.3129, 0.2983, 0.6179], ["O", 0.1658, 0.7125, 0.5182], ["Ga", 0.2134, 0.4659, 0.8238], ["O", 0.3902, 0.6392, 0.3932], ["O", 0.6809, 0.9036, 0.5437], ["O", 0.967, 0.6752, 0.2699], ["Ga", 0.0718, 0.0728, 0.0272], ["O", 0.5715, 0.4446, 0.8924], ["O", 0.9489, 0.6163, 0.5063], ["Ga", 0.2129, 0.8539, 0.1374], ["O", 0.4604, 0.2138, 0.6259], ["O", 0.872, 0.2306, 0.5017], ["O", 0.0397, 0.8745, 0.1623], ["O", 0.0694, 0.3079, 0.3343], ["Ga", 0.1876, 0.4243, 0.2734], ["Ga", 0.3841, 0.5451, 0.6654], ["O", 0.3085, 0.3991, 0.9626], ["O", 0.8273, 0.4506, 0.6421], ["O", 0.8546, 0.0452, 0.691], ["Ga", 0.1284, 0.1883, 0.4259], ["Ga", 0.4439, 0.3547, 0.8857], ["O", 0.4991, 0.7332, 0.1876], ["O", 0.6826, 0.2882, 0.7412], ["Ga", 0.5339, 0.2392, 0.4903], ["O", 0.7316, 0.1564, 0.9138], ["Ga", 0.4999, 0.9218, 0.1598], ["Ga", 0.6241, 0.6433, 0.2395], ["O", 0.1535, 0.0589, 0.3212], ["O", 0.6397, 0.1136, 0.4629], ["Ga", 0.2363, 0.0528, 0.6179], ["O", 0.9323, 0.6421, 0.0159], ["Ga", 0.0161, 0.9806, 0.2914], ["O", 0.0788, 0.3911, 0.8407], ["Ga", 0.5996, 0.1213, 0.0168], ["O", 0.0007, 0.1222, 0.1596], ["Ga", 0.1007, 0.7111, 0.3624], ["Ga", 0.9264, 0.4229, 0.7774], ["O", 0.6152, 0.0284, 0.7365], ["O", 0.8158, 0.4347, 0.9032], ["O", 0.4977, 0.8243, 0.464], ["O", 0.4313, 0.066, 0.3716], ["O", 0.947, 0.593, 0.7664], ["O", 0.5713, 0.5068, 0.3111], ["O", 0.7962, 0.8375, 0.1064], ["Ga", 0.8627, 0.6141, 0.3665], ["Ga", 0.8828, 0.676, 0.6409], ["O", 0.7154, 0.6897, 0.3718], ["O", 0.1512, 0.9327, 0.6902], ["O", 0.266, 0.1892, 0.5044], ["Ga", 0.0216, 0.6623, 0.8856], ["Ga", 0.1246, 0.5426, 0.5434], ["O", 0.111, 0.4015, 0.1338], ["O", 0.952, 0.8225, 0.6538], ["O", 0.4906, 0.1, 0.1362], ["Ga", 0.0973, 0.2218, 0.8234], ["Ga", 0.9144, 0.3959, 0.5117], ["O", 0.4702, 0.3023, 0.3569], ["Ga", 0.9478, 0.1531, 0.6238], ["Ga", 0.4736, 0.1076, 0.7487], ["Ga", 0.6993, 0.8247, 0.9666], ["O", 0.1879, 0.9558, 0.0132], ["O", 0.7524, 0.5799, 0.1659], ["O", 0.2701, 0.9194, 0.4926], ["O", 0.4816, 0.1886, 0.8885], ["Ga", 0.3535, 0.6637, 0.233], ["O", 0.1393, 0.5397, 0.3799], ["O", 0.2218, 0.191, 0.7221], ["Ga", 0.1579, 0.915, 0.8545], ["Ga", 0.7537, 0.9625, 0.208], ["O", 0.5586, 0.5392, 0.6801], ["Ga", 0.7563, 0.2484, 0.1422], ["Ga", 0.6944, 0.3278, 0.9084], ["O", 0.2889, 0.712, 0.085], ["O", 0.0707, 0.091, 0.5428], ["O", 0.3553, 0.391, 0.7508], ["Ga", 0.4237, 0.1882, 0.2528], ["O", 0.6826, 0.6609, 0.9397], ["O", 0.6353, 0.3635, 0.5056], ["O", 0.298, 0.8261, 0.8571], ["O", 0.2125, 0.5442, 0.6781], ["O", 0.7354, 0.0899, 0.1185], ["O", 0.7246, 0.7026, 0.6382], ["O", 0.1493, 0.2042, 0.9778], ["O", 0.0295, 0.8652, 0.4105], ["Ga", 0.5663, 0.9701, 0.4293], ["Ga", 0.0824, 0.8565, 0.5635], ["Ga", 0.6726, 0.8683, 0.7049], ["O", 0.8719, 0.3457, 0.1225], ["Ga", 0.7813, 0.1456, 0.4031], ["O", 0.8549, 0.0185, 0.323], ["O", 0.9503, 0.252, 0.749], ["O", 0.034, 0.0496, 0.8656], ["O", 0.7794, 0.8707, 0.8339], ["O", 0.2841, 0.2599, 0.2071], ["O", 0.6275, 0.2938, 0.0564], ["O", 0.6182, 0.9254, 0.2774], ["Ga", 0.0058, 0.2895, 0.184], ["Ga", 0.6867, 0.4051, 0.3599], ["O", 0.3301, 0.4938, 0.24], ["O", 0.061, 0.3937, 0.5652], ["Ga", 0.298, 0.9825, 0.3497], ["Ga", 0.7958, 0.5535, 0.0171], ["Ga", 0.2322, 0.3096, 0.0631], ["Ga", 0.6441, 0.7508, 0.5024], ["Ga", 0.3422, 0.7619, 0.4899], ["Ga", 0.9361, 0.7537, 0.1337], ["O", 0.4082, 0.6046, 0.8425], ["O", 0.368, 0.4363, 0.5306]]}, "run_times": ["r²SCAN and HSE06 on the channel's crystal in our DFT code (8 atoms): 8 s on 16 vCPUs (Intel Xeon).", "melt, quench and vibrations of the glass with PET-MAD, 6 runs (125 atoms): 2,142 to 2,286 s each on 4 vCPUs (AMD EPYC).", "r²SCAN relaxation of the glass in our DFT code, 6 runs (125 atoms): 135 to 645 s each on 16 vCPUs (AMD EPYC, Intel Xeon).", "levels of the glass in our DFT code, once with HSE06 and twice with dielectric-dependent PBE0, 6 runs (125 atoms): 434 to 827 s each on 16 vCPUs (AMD EPYC).", "melt and quench of the insulator on the channel with PET-MAD, 10 runs (295 atoms): 834 to 2,271 s each on 16 vCPUs (AMD EPYC, Intel Xeon).", "r²SCAN relaxation of the stack in our DFT code, 10 runs (391 atoms): 189 to 667 s each on 16 vCPUs (AMD EPYC, Intel Xeon)."]}